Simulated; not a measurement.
{"formula": "CrRh3", "space_group": "Pm-3m", "property": "magnetocrystalline anisotropy and orbital moments", "method": {"name": "r²SCAN with spin–orbit coupling, by second variation with a local stand-in for r²SCAN's exchange–correlation kernel in the spins' response", "program": "dft", "known_error": "We haven't tested its orbital moments against measurements."}, "notes": ["In the calculated order, spins are opposed in all of the Cr–Cr pairs at 3.78 Å and in none at 5.35 Å. The real crystal's pattern can be another.", "Orbital moments are means over a site's atoms, within atomic spheres, in second variation, and positive where parallel to the atom's spin.", "The finest k-mesh has 343 points, with 70 empty bands and a smearing of 0.1 eV.", "The remaining notes are on the crystal's structure and ground state.", "r²SCAN can give a metal moments that are too large, or that the real one lacks, and can choose the wrong order."], "values": {"anisotropy_constant_MJ_per_m3": null, "orbital_moments_μB": {"spins along a": {"Cr": 0.005}}}, "structure": {"cell": {"a": 3.784}, "sites": [["Cr", "1a", 0, 0, 0], ["Rh", "3c", 0, 0.5, 0.5]], "relaxed_in": "r²SCAN", "starting_structure": "a calculated one from the Materials Project"}, "ground_state": {"method": "r²SCAN", "program": "dft", "energy_above_hull_meV_per_atom": 0, "magnetic_order": "antiferromagnetic"}, "notes_on_the_results": {"notes": ["Spin–orbit coupling is added to the collinear state by second variation. In r²SCAN the spin moments within atomic spheres are Cr ±2.79 μB.", "The crystal and its order are cubic, so to second order in the coupling no direction is favoured. The fourth-order constant that is left isn't calculated. In a metal it is usually some hundredths of a MJ/m³, but can be much more where an atom has a large orbital moment.", "The remaining notes are on the crystal's structure and ground state.", "An estimate puts this formula's other structure higher. It rests on a stored DFT result in the DFT code's r²SCAN."]}, "run_times": {"this_property": ["r²SCAN single point with force-theorem magnetic anisotropy (8 atoms, 7×7×7 k-mesh, spin-polarised): 48 s on 4 vCPUs (Intel Xeon)."]}}